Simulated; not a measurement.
{"formula": "LaPdAl3", "space_group": "I4mm", "property": "orbital make-up of the electronic states", "method": {"name": "r²SCAN, with Löwdin's projections of the states", "program": "our DFT code", "known_error": "In our tests on 61 crystals, our DFT code and VASP agreed within 0.05 eV on a centre and 1 point on a share nine times in ten, but another choice of orbitals often changes a share by 10 to 60% of itself, and typically moves a centre by 0.1 eV, or by 0.3 for an early metal's d and 0.7 for a metal's p."}, "notes": ["Our DFT code projects the states on free atoms' orbitals, made orthogonal by Löwdin's method, and our own script averages over energy, so counts and shares are approximate.", "A shell's centre is the mean energy of the middle 80% of its filled states, over all its element's atoms, and its marks are the means around their 10% and 90% points. Its count includes its share of the bonds, so a formally empty shell has one too.", "Energies are from the Fermi level, and states are counted down to −12 eV, or −17 for La 5d and Al 3p. A shell may have gaps between its marks, so its centre is a mean and needn't be a level. Weight in a distant band can pull a mark far out, and the centre too.", "Densities of states are of both spins, and are converged to about 5%, except beside narrow peaks and in dips. Those at the Fermi level are averaged over about 0.1 eV, so beside a steep edge they take in its tail.", "The rest of the states lies in shells that aren't named, such as most elements' outer s, or in no orbital, as between the atoms. Most metals' empty p shells aren't projected on, so their neighbours' counts and shares take in part of that weight.", "The d shell of La is wide enough to take in part of the neighbours' states, so its weight in the filled states and at the Fermi level can be too high.", "The f shell of La is empty in the free atom, so its count is mixed in from other states, and its weight in the filled states and at the Fermi level depends much on the projection."], "structure": {"cell": {"a": 4.352, "c": 10.799}, "sites": [["La", "2a", 0, 0, 0], ["Pd", "2a", 0, 0, 0.3594], ["Al", "2a", 0, 0, 0.5904], ["Al", "4b", 0, 0.5, 0.244]], "relaxed_in": "r²SCAN", "starting_structure": "a calculated one from the Alexandria database"}, "values": {"filled_shells": {"La 5d": {"electrons_per_atom": 2.2, "centre_eV": -2.0, "lower_mark_eV": -5.6, "upper_mark_eV": -0.2}, "La 4f": {"electrons_per_atom": 0.1, "centre_eV": -1.56, "lower_mark_eV": -4.4, "upper_mark_eV": -0.2}, "Pd 4d": {"electrons_per_atom": 9.3, "centre_eV": -3.67, "lower_mark_eV": -4.7, "upper_mark_eV": -2.3}, "Al 3p": {"electrons_per_atom": 2.1, "centre_eV": -2.77, "lower_mark_eV": -7.2, "upper_mark_eV": -0.5}}, "states_at_the_fermi_level_per_eV_per_atom": 0.47, "mean_states_per_eV_per_atom_in_ranges_from_the_fermi_level": {"−1.5 to 0 eV": 0.6, "−0.3 to 0 eV": 0.54, "0 to 0.3 eV": 0.42, "0 to 1.5 eV": 0.33}, "shares_at_the_fermi_level_percent": {"Al 3p": 43, "La 5d": 36, "Pd 4d": 7, "La 4f": 3, "the rest": 10}, "states_at_the_fermi_level_per_eV_per_atom_of_its_element": {"La 5d": 0.86, "La 4f": 0.077, "Pd 4d": 0.17, "Al 3p": 0.34}}, "ground_state": {"method": "r²SCAN", "program": "our DFT code", "energy_above_hull_meV_per_atom": 0, "magnetic_order": "none"}, "notes_on_the_results": {"notes": ["Within 1.5 eV of the Fermi level the density of states, per eV and atom and averaged over about 0.1 eV, is highest (0.78) at −0.75 eV. Within 1.5 eV of the Fermi level it is lowest (0.22) at +0.85 eV."]}, "run_times": {"this_property": ["Our DFT code, r²SCAN single point with density of states (5 atoms, 9×9×9 k-mesh, 16×16×16 k-mesh for the density of states): 48 s on 4 vCPUs (AMD EPYC)."]}}